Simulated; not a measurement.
{"formula": "CuCd2F6", "space_group": "P4_2/mnm", "property": "orbital make-up of the electronic states", "method": {"name": "r²SCAN+U (U = 3 eV on Cu), with Löwdin's projections of the states", "program": "our DFT code", "known_error": "In our tests on eleven compounds of Cr to Ni, VASP's U, which acts on other orbitals than our DFT code's, gave the d states 1 to 9 points more of the valence edge, in one made the lowest empty state another band's, and moved the d states' centre up by up to 0.4 eV and the anion's p down by up to 0.6 in the five where those were compared, while another choice of orbitals often changes a share by 10 to 60% of itself."}, "notes": ["Our DFT code projects the states on free atoms' orbitals, made orthogonal by Löwdin's method, and our own script averages over energy, so counts and shares are approximate.", "A shell's centre is the mean energy of the middle 80% of its filled states, over all its element's atoms, and its marks are the means around their 10% and 90% points. Its count includes its share of the bonds, so a formally empty shell has one too.", "What a shell has below the lowest energy that is counted, as in the 2s bands of N, O and F, is left out, so its count can be short.", "In our tests against measurement (in arXiv:1505.05245 and arXiv:2007.11150), r²SCAN put the d states of Zn and Cd 1.6 to 3.2 eV too high.", "Energies are from the valence-band top, and states are counted down to −12 eV, or −17 for Cd 4d. A shell may have gaps between its marks, so its centre is a mean and needn't be a level. Weight in a distant band can pull a mark far out, and the centre too.", "The U lowers the filled states of the shell that it acts on and raises the empty ones, so these figures depend on its size.", "The shares of the highest filled and the lowest empty state are means over any states that are degenerate with them. Those within 0.3 eV can differ, since a flatter band nearby can outweigh that state.", "The rest of the states lies in shells that aren't named, such as most elements' outer s, or in no orbital, as between the atoms. Most metals' empty p shells aren't projected on, so their neighbours' counts and shares take in part of that weight.", "The remaining notes are on the crystal's structure and ground state.", "In our tests on five chlorides and bromides, the gap in r²SCAN with a U was up to 1.5 eV too narrow. We have tested no fluoride, whose gap may be several eV too narrow.", "r²SCAN+U can choose the wrong magnetic order, or give one to a crystal that really has none."], "caution": "The crystal's structure or ground state is in some doubt; see the notes after the results.", "values": {"filled_shells": {"Cu 3d": {"electrons_per_atom": 9.1, "centre_eV": -2.89, "lower_mark_eV": -5.0, "upper_mark_eV": -0.8}, "Cd 4d": {"electrons_per_atom": 9.9, "centre_eV": -5.63, "lower_mark_eV": -6.4, "upper_mark_eV": -3.0}, "F 2p": {"electrons_per_atom": 5.8, "centre_eV": -2.81, "lower_mark_eV": -5.3, "upper_mark_eV": -1.3}}, "shares_within_0.3_eV_of_the_valence_band_top_percent": {"Cu 3d": 52, "F 2p": 43, "Cd 4d": 3, "the rest": 2}, "shares_within_0.3_eV_of_the_conduction_band_bottom_percent": {"Cu 3d": 80, "F 2p": 14, "the rest": 5}, "shares_of_the_highest_filled_state_percent": {"Cu 3d": 50, "F 2p": 45, "Cd 4d": 4, "the rest": 2}, "shares_of_the_lowest_empty_state_percent": {"Cu 3d": 80, "F 2p": 13, "the rest": 6}}, "structure": {"cell": {"a": 4.907, "c": 10.287}, "sites": [["Cu", "2a", 0, 0, 0], ["Cd", "4e", 0, 0, 0.3347], ["F", "4f", 0.2777, 0.2777, 0], ["F", "8j", 0.3111, 0.3111, 0.3425]], "relaxed_in": "r²SCAN+U (U = 3 eV on Cu)", "starting_structure": "a calculated one from the Alexandria database"}, "ground_state": {"method": "r²SCAN+U", "program": "our DFT code", "energy_above_hull_meV_per_atom": 57, "magnetic_order": "antiferromagnetic"}, "notes_on_the_results": {"notes": ["The remaining notes are on the crystal's structure and ground state.", "The electrons with a U may settle in several states, and this is the lowest that a search found in this cell."]}, "run_times": {"this_property": ["Our DFT code, r²SCAN+U single point with density of states (36 atoms, 45 k-points, 432-point k-mesh for the density of states, spin-polarised): 7.9 min on 16 vCPUs (Intel Xeon)."]}}